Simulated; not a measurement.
{"series": "A molecule breaks one of a surface atom's bonds (the etchant: HF; the proton's relay: H₂O; the surface: α-quartz SiO₂(0001) with 9.7 geminal silanols per nm²; the site: 1; the bond: to *O (a back bond); the atom's bonds to the solid: 2)", "what_changes": "the atom's end groups", "about": "These values are gathered from the members' own records, and the series may have further members that aren't given here. A pair of members is compared in the methods that have both. The methods disagree on it if two put it in opposite orders, each by more than any stated margin, and it's otherwise too close to tell if one is within that margin. Signs are counted likewise. A percentage is null where the mean size is within the margin. Agreement between methods doesn't show that they're right.", "quantities": [{"quantity": "the barrier from the lowest earlier minimum on the surface to the saddle, in eV", "methods_and_checks": ["Plane-wave PAW DFT on slabs in the DFT code, with no zero-point terms. A learned potential proposed the structures, r²SCAN+rVV10 converged them, and any other method is a single point on those. Where 17 saddles from the same search were set against experiments, mostly for small molecules on silicon and metals, r²SCAN+rVV10's energy from the gas was off by 0.38 eV on average (70% of their mean size), and too low in 16. Against seven measured activation energies of eliminations from silanes, halodisilanes and germanes in the gas, r²SCAN+rVV10 with zero-point terms was off by 0.18 eV on average (8%), and missed our mark on the changes between like reactions (0.28 eV off, or about 100% of their mean size). On those molecules ωB97M-V (7%) and CCSD(T) (5%) met our marks. The highest step of one atom's removal didn't predict the measured activation energies of eight whole etches of Si and SiO₂, and missed our mark. Three of those, all by halogens or their atoms, had a stage for which no path to a stable product was found, and the other five were off by 0.8 eV on average (about 80%). RPBE has no dispersion term, so can put a state that dispersion binds, as it does a large adsorbed molecule, far too high. The methods' agreement is therefore also counted without it. A value “on a cluster” is a hybrid's on the slab, corrected to the named method on a cluster that is cut from it, and so isn't independent of that hybrid's."], "members": [{"member": "(OH)₂", "r²SCAN+rVV10": 1.4, "CCSD(T) on a cluster": 1.52, "HSE06-D3(BJ)": 1.57, "rev-vdW-DF2": 1.53, "RPBE": 1.98, "ωB97M-V": 1.43}, {"member": "F(OH)", "note": "A proton is held on the way by the surface's own O, so the surface helps this path as a base or a relay would. The relay gives its proton to a neighbouring silanol, which delivers it at saddle 3, without the relay. Over saddle 2 the five-coordinate Si pseudorotates, which puts the leaving O on its axis, while the relay moves to another silanol. ", "r²SCAN+rVV10": 1.15, "CCSD(T) on a cluster": 1.35, "HSE06-D3(BJ)": 1.23, "rev-vdW-DF2": 1.1, "RPBE": 1.34, "ωB97M-V": 1.26}, {"member": "F₂", "note": "A proton is held on the way by the surface's own O, so the surface helps this path as a base or a relay would. ", "r²SCAN+rVV10": 0.91, "CCSD(T) on a cluster": 1.12, "HSE06-D3(BJ)": 1.06, "rev-vdW-DF2": 1.01, "RPBE": 1.35, "ωB97M-V": 1.03}], "agreement": {"margin": 0.03, "all methods but CCSD(T) on a cluster and RPBE": {"on_each_member's_sign": {"agree": 3, "disagree": 0}, "on_each_pair's_order": {"agree": 3, "disagree": 0}}, "all methods": {"on_each_member's_sign": {"agree": 3, "disagree": 0}, "on_each_pair's_order": {"agree": 2, "disagree": 0, "too_close_to_tell": 1}}, "HSE06-D3(BJ) against r²SCAN+rVV10": {"on_each_member's_sign": {"agree": 3, "disagree": 0}, "on_each_pair's_order": {"agree": 3, "disagree": 0}, "mean_difference": 0.133, "mean_absolute_difference_as_percent_of_the_mean_size": 11.6, "mean_absolute_difference_in_changes_between_members_as_percent_of_their_mean_size": 18.4}, "rev-vdW-DF2 against r²SCAN+rVV10": {"on_each_member's_sign": {"agree": 3, "disagree": 0}, "on_each_pair's_order": {"agree": 3, "disagree": 0}, "mean_difference": 0.06, "mean_absolute_difference_as_percent_of_the_mean_size": 8.1, "mean_absolute_difference_in_changes_between_members_as_percent_of_their_mean_size": 36.7}, "ωB97M-V against r²SCAN+rVV10": {"on_each_member's_sign": {"agree": 3, "disagree": 0}, "on_each_pair's_order": {"agree": 3, "disagree": 0}, "mean_difference": 0.0867, "mean_absolute_difference_as_percent_of_the_mean_size": 7.5, "mean_absolute_difference_in_changes_between_members_as_percent_of_their_mean_size": 18.4}, "CCSD(T) on a cluster against r²SCAN+rVV10": {"on_each_member's_sign": {"agree": 3, "disagree": 0}, "on_each_pair's_order": {"agree": 3, "disagree": 0}, "mean_difference": 0.177, "mean_absolute_difference_as_percent_of_the_mean_size": 15.3, "mean_absolute_difference_in_changes_between_members_as_percent_of_their_mean_size": 18.4}, "RPBE against r²SCAN+rVV10": {"on_each_member's_sign": {"agree": 3, "disagree": 0}, "on_each_pair's_order": {"agree": 2, "disagree": 0, "too_close_to_tell": 1}, "mean_difference": 0.403, "mean_absolute_difference_as_percent_of_the_mean_size": 35.0, "mean_absolute_difference_in_changes_between_members_as_percent_of_their_mean_size": 79.6}}}, {"quantity": "the largest rise on the whole way from the reactants to the products, any desorption included, in eV", "methods_and_checks": ["Plane-wave PAW DFT on slabs in the DFT code, with no zero-point terms. A learned potential proposed the structures, r²SCAN+rVV10 converged them, and any other method is a single point on those. Where 17 saddles from the same search were set against experiments, mostly for small molecules on silicon and metals, r²SCAN+rVV10's energy from the gas was off by 0.38 eV on average (70% of their mean size), and too low in 16. Against seven measured activation energies of eliminations from silanes, halodisilanes and germanes in the gas, r²SCAN+rVV10 with zero-point terms was off by 0.18 eV on average (8%), and missed our mark on the changes between like reactions (0.28 eV off, or about 100% of their mean size). On those molecules ωB97M-V (7%) and CCSD(T) (5%) met our marks. The highest step of one atom's removal didn't predict the measured activation energies of eight whole etches of Si and SiO₂, and missed our mark. Three of those, all by halogens or their atoms, had a stage for which no path to a stable product was found, and the other five were off by 0.8 eV on average (about 80%). RPBE has no dispersion term, so can put a state that dispersion binds, as it does a large adsorbed molecule, far too high. The methods' agreement is therefore also counted without it. A value “on a cluster” is a hybrid's on the slab, corrected to the named method on a cluster that is cut from it, and so isn't independent of that hybrid's."], "members": [{"member": "(OH)₂", "note": "It includes the relay's own desorption. In r²SCAN+rVV10 its surface after the step lies 0.75 eV above the lowest product found, so a better way to the gas may need up to that much less.", "r²SCAN+rVV10": 1.51, "CCSD(T) on a cluster": 1.52, "HSE06-D3(BJ)": 1.6, "rev-vdW-DF2": 1.59, "RPBE": 1.98, "ωB97M-V": 1.43}, {"member": "F(OH)", "note": "A proton is held on the way by the surface's own O, so the surface helps this path as a base or a relay would. The relay gives its proton to a neighbouring silanol, which delivers it at saddle 3, without the relay. Over saddle 2 the five-coordinate Si pseudorotates, which puts the leaving O on its axis, while the relay moves to another silanol. ", "r²SCAN+rVV10": 1.15, "CCSD(T) on a cluster": 1.35, "HSE06-D3(BJ)": 1.23, "rev-vdW-DF2": 1.1, "RPBE": 1.34, "ωB97M-V": 1.26}, {"member": "F₂", "note": "A proton is held on the way by the surface's own O, so the surface helps this path as a base or a relay would. ", "r²SCAN+rVV10": 0.91, "CCSD(T) on a cluster": 1.12, "HSE06-D3(BJ)": 1.06, "rev-vdW-DF2": 1.01, "RPBE": 1.35, "ωB97M-V": 1.03}], "agreement": {"margin": 0.03, "all methods but CCSD(T) on a cluster and RPBE": {"on_each_member's_sign": {"agree": 3, "disagree": 0}, "on_each_pair's_order": {"agree": 3, "disagree": 0}}, "all methods": {"on_each_member's_sign": {"agree": 3, "disagree": 0}, "on_each_pair's_order": {"agree": 2, "disagree": 0, "too_close_to_tell": 1}}, "HSE06-D3(BJ) against r²SCAN+rVV10": {"on_each_member's_sign": {"agree": 3, "disagree": 0}, "on_each_pair's_order": {"agree": 3, "disagree": 0}, "mean_difference": 0.107, "mean_absolute_difference_as_percent_of_the_mean_size": 9.0, "mean_absolute_difference_in_changes_between_members_as_percent_of_their_mean_size": 11.7}, "rev-vdW-DF2 against r²SCAN+rVV10": {"on_each_member's_sign": {"agree": 3, "disagree": 0}, "on_each_pair's_order": {"agree": 3, "disagree": 0}, "mean_difference": 0.0433, "mean_absolute_difference_as_percent_of_the_mean_size": 6.4, "mean_absolute_difference_in_changes_between_members_as_percent_of_their_mean_size": 25.0}, "ωB97M-V against r²SCAN+rVV10": {"on_each_member's_sign": {"agree": 3, "disagree": 0}, "on_each_pair's_order": {"agree": 3, "disagree": 0}, "mean_difference": 0.05, "mean_absolute_difference_as_percent_of_the_mean_size": 8.7, "mean_absolute_difference_in_changes_between_members_as_percent_of_their_mean_size": 33.3}, "CCSD(T) on a cluster against r²SCAN+rVV10": {"on_each_member's_sign": {"agree": 3, "disagree": 0}, "on_each_pair's_order": {"agree": 3, "disagree": 0}, "mean_difference": 0.14, "mean_absolute_difference_as_percent_of_the_mean_size": 11.8, "mean_absolute_difference_in_changes_between_members_as_percent_of_their_mean_size": 33.3}, "RPBE against r²SCAN+rVV10": {"on_each_member's_sign": {"agree": 3, "disagree": 0}, "on_each_pair's_order": {"agree": 2, "disagree": 0, "too_close_to_tell": 1}, "mean_difference": 0.367, "mean_absolute_difference_as_percent_of_the_mean_size": 30.8, "mean_absolute_difference_in_changes_between_members_as_percent_of_their_mean_size": 46.7}}}, {"quantity": "the saddle's energy from the gas, in eV", "methods_and_checks": ["Plane-wave PAW DFT on slabs in the DFT code, with no zero-point terms. A learned potential proposed the structures, r²SCAN+rVV10 converged them, and any other method is a single point on those. Where 17 saddles from the same search were set against experiments, mostly for small molecules on silicon and metals, r²SCAN+rVV10's energy from the gas was off by 0.38 eV on average (70% of their mean size), and too low in 16. Against seven measured activation energies of eliminations from silanes, halodisilanes and germanes in the gas, r²SCAN+rVV10 with zero-point terms was off by 0.18 eV on average (8%), and missed our mark on the changes between like reactions (0.28 eV off, or about 100% of their mean size). On those molecules ωB97M-V (7%) and CCSD(T) (5%) met our marks. The highest step of one atom's removal didn't predict the measured activation energies of eight whole etches of Si and SiO₂, and missed our mark. Three of those, all by halogens or their atoms, had a stage for which no path to a stable product was found, and the other five were off by 0.8 eV on average (about 80%). RPBE has no dispersion term, so can put a state that dispersion binds, as it does a large adsorbed molecule, far too high. The methods' agreement is therefore also counted without it. A value “on a cluster” is a hybrid's on the slab, corrected to the named method on a cluster that is cut from it, and so isn't independent of that hybrid's."], "members": [{"member": "(OH)₂", "r²SCAN+rVV10": 0.32, "CCSD(T) on a cluster": 0.63, "HSE06-D3(BJ)": 0.56, "rev-vdW-DF2": 0.53, "RPBE": 1.41, "ωB97M-V": 0.51}, {"member": "F(OH)", "note": "A proton is held on the way by the surface's own O, so the surface helps this path as a base or a relay would. The relay gives its proton to a neighbouring silanol, which delivers it at saddle 3, without the relay. Over saddle 2 the five-coordinate Si pseudorotates, which puts the leaving O on its axis, while the relay moves to another silanol. ", "r²SCAN+rVV10": 0.06, "CCSD(T) on a cluster": 0.45, "HSE06-D3(BJ)": 0.28, "rev-vdW-DF2": 0.16, "RPBE": 0.9, "ωB97M-V": 0.32}, {"member": "F₂", "note": "A proton is held on the way by the surface's own O, so the surface helps this path as a base or a relay would. ", "r²SCAN+rVV10": -0.45, "CCSD(T) on a cluster": -0.04, "HSE06-D3(BJ)": -0.24, "rev-vdW-DF2": -0.29, "RPBE": 0.49, "ωB97M-V": -0.18}], "agreement": {"margin": 0.03, "all methods but CCSD(T) on a cluster and RPBE": {"on_each_member's_sign": {"agree": 3, "disagree": 0}, "on_each_pair's_order": {"agree": 3, "disagree": 0}}, "all methods": {"on_each_member's_sign": {"agree": 2, "disagree": 1}, "on_each_pair's_order": {"agree": 3, "disagree": 0}}, "HSE06-D3(BJ) against r²SCAN+rVV10": {"on_each_member's_sign": {"agree": 3, "disagree": 0}, "on_each_pair's_order": {"agree": 3, "disagree": 0}, "mean_difference": 0.223, "mean_absolute_difference_as_percent_of_the_mean_size": 80.7, "mean_absolute_difference_in_changes_between_members_as_percent_of_their_mean_size": 3.9}, "rev-vdW-DF2 against r²SCAN+rVV10": {"on_each_member's_sign": {"agree": 3, "disagree": 0}, "on_each_pair's_order": {"agree": 3, "disagree": 0}, "mean_difference": 0.157, "mean_absolute_difference_as_percent_of_the_mean_size": 56.6, "mean_absolute_difference_in_changes_between_members_as_percent_of_their_mean_size": 14.3}, "ωB97M-V against r²SCAN+rVV10": {"on_each_member's_sign": {"agree": 3, "disagree": 0}, "on_each_pair's_order": {"agree": 3, "disagree": 0}, "mean_difference": 0.24, "mean_absolute_difference_as_percent_of_the_mean_size": 86.7, "mean_absolute_difference_in_changes_between_members_as_percent_of_their_mean_size": 10.4}, "CCSD(T) on a cluster against r²SCAN+rVV10": {"on_each_member's_sign": {"agree": 3, "disagree": 0}, "on_each_pair's_order": {"agree": 3, "disagree": 0}, "mean_difference": 0.37, "mean_absolute_difference_as_percent_of_the_mean_size": 133.7, "mean_absolute_difference_in_changes_between_members_as_percent_of_their_mean_size": 13.0}, "RPBE against r²SCAN+rVV10": {"on_each_member's_sign": {"agree": 2, "disagree": 1}, "on_each_pair's_order": {"agree": 3, "disagree": 0}, "mean_difference": 0.957, "mean_absolute_difference_as_percent_of_the_mean_size": 345.8, "mean_absolute_difference_in_changes_between_members_as_percent_of_their_mean_size": 32.5}}}, {"quantity": "the adsorption energy, in eV", "methods_and_checks": ["Plane-wave PAW DFT on slabs in the DFT code, with no zero-point terms. A learned potential proposed the structures, r²SCAN+rVV10 converged them, and any other method is a single point on those. Where 17 saddles from the same search were set against experiments, mostly for small molecules on silicon and metals, r²SCAN+rVV10's energy from the gas was off by 0.38 eV on average (70% of their mean size), and too low in 16. Against seven measured activation energies of eliminations from silanes, halodisilanes and germanes in the gas, r²SCAN+rVV10 with zero-point terms was off by 0.18 eV on average (8%), and missed our mark on the changes between like reactions (0.28 eV off, or about 100% of their mean size). On those molecules ωB97M-V (7%) and CCSD(T) (5%) met our marks. The highest step of one atom's removal didn't predict the measured activation energies of eight whole etches of Si and SiO₂, and missed our mark. Three of those, all by halogens or their atoms, had a stage for which no path to a stable product was found, and the other five were off by 0.8 eV on average (about 80%). RPBE has no dispersion term, so can put a state that dispersion binds, as it does a large adsorbed molecule, far too high. The methods' agreement is therefore also counted without it. A value “on a cluster” is a hybrid's on the slab, corrected to the named method on a cluster that is cut from it, and so isn't independent of that hybrid's."], "members": [{"member": "(OH)₂", "r²SCAN+rVV10": -1.08, "CCSD(T) on a cluster": -0.89, "HSE06-D3(BJ)": -1.01, "rev-vdW-DF2": -1.0, "RPBE": -0.57, "ωB97M-V": -0.92}, {"member": "F(OH)", "r²SCAN+rVV10": -1.09, "CCSD(T) on a cluster": -0.9, "HSE06-D3(BJ)": -0.95, "rev-vdW-DF2": -0.95, "RPBE": -0.43, "ωB97M-V": -0.95}, {"member": "F₂", "r²SCAN+rVV10": -1.36, "CCSD(T) on a cluster": -1.16, "HSE06-D3(BJ)": -1.3, "rev-vdW-DF2": -1.3, "RPBE": -0.86, "ωB97M-V": -1.2}], "agreement": {"margin": 0.03, "all methods but CCSD(T) on a cluster and RPBE": {"on_each_member's_sign": {"agree": 3, "disagree": 0}, "on_each_pair's_order": {"agree": 2, "disagree": 0, "too_close_to_tell": 1}}, "all methods": {"on_each_member's_sign": {"agree": 3, "disagree": 0}, "on_each_pair's_order": {"agree": 2, "disagree": 0, "too_close_to_tell": 1}}, "HSE06-D3(BJ) against r²SCAN+rVV10": {"on_each_member's_sign": {"agree": 3, "disagree": 0}, "on_each_pair's_order": {"agree": 2, "disagree": 0, "too_close_to_tell": 1}, "mean_difference": 0.09, "mean_absolute_difference_as_percent_of_the_mean_size": 7.6, "mean_absolute_difference_in_changes_between_members_as_percent_of_their_mean_size": 28.6}, "rev-vdW-DF2 against r²SCAN+rVV10": {"on_each_member's_sign": {"agree": 3, "disagree": 0}, "on_each_pair's_order": {"agree": 2, "disagree": 0, "too_close_to_tell": 1}, "mean_difference": 0.0933, "mean_absolute_difference_as_percent_of_the_mean_size": 7.9, "mean_absolute_difference_in_changes_between_members_as_percent_of_their_mean_size": 28.6}, "ωB97M-V against r²SCAN+rVV10": {"on_each_member's_sign": {"agree": 3, "disagree": 0}, "on_each_pair's_order": {"agree": 2, "disagree": 0, "too_close_to_tell": 1}, "mean_difference": 0.153, "mean_absolute_difference_as_percent_of_the_mean_size": 13.0, "mean_absolute_difference_in_changes_between_members_as_percent_of_their_mean_size": 7.1}, "CCSD(T) on a cluster against r²SCAN+rVV10": {"on_each_member's_sign": {"agree": 3, "disagree": 0}, "on_each_pair's_order": {"agree": 2, "disagree": 0, "too_close_to_tell": 1}, "mean_difference": 0.193, "mean_absolute_difference_as_percent_of_the_mean_size": 16.4, "mean_absolute_difference_in_changes_between_members_as_percent_of_their_mean_size": 3.6}, "RPBE against r²SCAN+rVV10": {"on_each_member's_sign": {"agree": 3, "disagree": 0}, "on_each_pair's_order": {"agree": 2, "disagree": 0, "too_close_to_tell": 1}, "mean_difference": 0.557, "mean_absolute_difference_as_percent_of_the_mean_size": 47.3, "mean_absolute_difference_in_changes_between_members_as_percent_of_their_mean_size": 57.1}}}, {"quantity": "the reaction energy, in eV", "methods_and_checks": ["Plane-wave PAW DFT on slabs in the DFT code, with no zero-point terms. A learned potential proposed the structures, r²SCAN+rVV10 converged them, and any other method is a single point on those. Where 17 saddles from the same search were set against experiments, mostly for small molecules on silicon and metals, r²SCAN+rVV10's energy from the gas was off by 0.38 eV on average (70% of their mean size), and too low in 16. Against seven measured activation energies of eliminations from silanes, halodisilanes and germanes in the gas, r²SCAN+rVV10 with zero-point terms was off by 0.18 eV on average (8%), and missed our mark on the changes between like reactions (0.28 eV off, or about 100% of their mean size). On those molecules ωB97M-V (7%) and CCSD(T) (5%) met our marks. The highest step of one atom's removal didn't predict the measured activation energies of eight whole etches of Si and SiO₂, and missed our mark. Three of those, all by halogens or their atoms, had a stage for which no path to a stable product was found, and the other five were off by 0.8 eV on average (about 80%). RPBE has no dispersion term, so can put a state that dispersion binds, as it does a large adsorbed molecule, far too high. The methods' agreement is therefore also counted without it. A value “on a cluster” is a hybrid's on the slab, corrected to the named method on a cluster that is cut from it, and so isn't independent of that hybrid's."], "members": [{"member": "(OH)₂", "note": "It's to the lowest product found, which is at another bond or site than the path. The path's own is +0.43 eV in r²SCAN+rVV10.", "r²SCAN+rVV10": -0.32, "CCSD(T) on a cluster": -0.19, "HSE06-D3(BJ)": -0.14, "rev-vdW-DF2": -0.18, "RPBE": 0.05, "ωB97M-V": -0.23}, {"member": "F(OH)", "note": "It's to the lowest product found. The path's own is -0.06 eV in r²SCAN+rVV10.", "r²SCAN+rVV10": -0.4, "CCSD(T) on a cluster": -0.29, "HSE06-D3(BJ)": -0.22, "rev-vdW-DF2": -0.26, "RPBE": -0.04, "ωB97M-V": -0.33}, {"member": "F₂", "r²SCAN+rVV10": -0.45, "CCSD(T) on a cluster": -0.3, "HSE06-D3(BJ)": -0.27, "rev-vdW-DF2": -0.3, "RPBE": 0.1, "ωB97M-V": -0.37}], "agreement": {"margin": 0.03, "all methods but CCSD(T) on a cluster and RPBE": {"on_each_member's_sign": {"agree": 3, "disagree": 0}, "on_each_pair's_order": {"agree": 3, "disagree": 0}}, "all methods": {"on_each_member's_sign": {"agree": 1, "disagree": 2}, "on_each_pair's_order": {"agree": 1, "disagree": 2}}, "HSE06-D3(BJ) against r²SCAN+rVV10": {"on_each_member's_sign": {"agree": 3, "disagree": 0}, "on_each_pair's_order": {"agree": 3, "disagree": 0}, "mean_difference": 0.18, "mean_absolute_difference_as_percent_of_the_mean_size": 46.2, "mean_absolute_difference_in_changes_between_members_as_percent_of_their_mean_size": 0.0}, "rev-vdW-DF2 against r²SCAN+rVV10": {"on_each_member's_sign": {"agree": 3, "disagree": 0}, "on_each_pair's_order": {"agree": 3, "disagree": 0}, "mean_difference": 0.143, "mean_absolute_difference_as_percent_of_the_mean_size": 36.8, "mean_absolute_difference_in_changes_between_members_as_percent_of_their_mean_size": 7.7}, "ωB97M-V against r²SCAN+rVV10": {"on_each_member's_sign": {"agree": 3, "disagree": 0}, "on_each_pair's_order": {"agree": 3, "disagree": 0}, "mean_difference": 0.08, "mean_absolute_difference_as_percent_of_the_mean_size": 20.5, "mean_absolute_difference_in_changes_between_members_as_percent_of_their_mean_size": 15.4}, "CCSD(T) on a cluster against r²SCAN+rVV10": {"on_each_member's_sign": {"agree": 3, "disagree": 0}, "on_each_pair's_order": {"agree": 2, "disagree": 0, "too_close_to_tell": 1}, "mean_difference": 0.13, "mean_absolute_difference_as_percent_of_the_mean_size": 33.3, "mean_absolute_difference_in_changes_between_members_as_percent_of_their_mean_size": 30.8}, "RPBE against r²SCAN+rVV10": {"on_each_member's_sign": {"agree": 1, "disagree": 2}, "on_each_pair's_order": {"agree": 1, "disagree": 2}, "mean_difference": 0.427, "mean_absolute_difference_as_percent_of_the_mean_size": 109.4, "mean_absolute_difference_in_changes_between_members_as_percent_of_their_mean_size": 146.2}}}]}